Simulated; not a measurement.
{"formula": "Ba5Bi2P", "space_group": "C2/c", "property": "magnetic moments under pressure", "method": {"name": "r²SCAN+rVV10, from cells of slightly less and more volume with the shape and atoms relaxed, at 0 K", "program": "dft", "known_error": "In our tests of r²SCAN on three strongly magnetic metals, the net moment's fall with pressure was within 12% of the measured one in two of them, but three times too small in YFe₂, and in 29 crystals whose d ln m/d ln V was 1 or more, another meta-GGA found no magnetic order in half, and typically differed by a factor of two in the rest."}, "notes": ["The values leave out spin–orbit coupling."], "caution": "The crystal's structure or ground state is in some doubt; see the notes after the results.", "values": {"log_moment_slope_with_log_volume": -0.1, "hydrostatic_bulk_modulus_GPa": 25.0}, "structure": {"cell": {"a": 18.837, "b": 8.087, "c": 9.197, "beta": 93.84}, "sites": [["Ba", "4e", 0, 0.0796, 0.25], ["Ba", "8f", 0.0911, 0.3716, 0.9271], ["Ba", "8f", 0.2219, 0.0679, 0.307], ["Bi", "8f", 0.1026, 0.2121, 0.5676], ["P", "4c", 0.25, 0.25, 0]], "relaxed_in": "r²SCAN+rVV10", "starting_structure": "a calculated one from the Alexandria database"}, "ground_state": {"method": "r²SCAN+rVV10", "program": "dft", "energy_above_hull_meV_per_atom": 58, "magnetic_order": "ferromagnetic", "kind_of_order_is_decided_in_this_method": false}, "notes_on_the_results": {"notes": ["With 2% less and more volume (steps of 0.02 in ln V), and the shape and atoms relaxed, in the same magnetic order, the pressure changes by +0.52 and −0.48 GPa, which is a bulk modulus of 25.0 GPa. Each 1% of volume changes a by 0.37%, b by 0.44% and c by 0.20%, and the angles too.", "The integral of the spin density's size, which is 0.13 μB per atom, changes by +0.16% when squeezed and by −0.26% when stretched, so d ln m/d ln V is −0.10. The net moment changes by +0.003 and −0.004 μB per formula unit.", "The remaining notes are on the crystal's structure and ground state.", "The crystal lies 58 meV per atom above another structure of this formula, one built by analogy with a form of Ba₅Bi₂As, in space group Pnma.", "The magnetic order is undecided, since a rougher run with opposed spins, which are slight within the atomic spheres, ended near or below parallel spins and wasn't followed up. DFT often gives a metal weak moments that the real one lacks, so this one's may not be real.", "The ground state's bands, in r²SCAN+rVV10, touch or overlap only slightly, and that functional can close a real gap."]}, "run_times": {"this_property": ["r²SCAN+rVV10 relaxation in a fixed cell, 9 runs (16 atoms, 144 k-points, spin-polarised): from 35 s (1 step) to 5.8 min (4 steps) on 16 vCPUs, summing to 22 min."]}}